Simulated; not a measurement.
{"formula": "Ca2YBiO6", "space_group": "R3", "property": "Seebeck coefficient against doping and temperature", "of": {"carriers": "holes"}, "method": {"name": "Boltzmann equation at a constant relaxation time, on r²SCAN's bands with spin–orbit coupling", "program": "The DFT code and BoltzTraP2 26.3.1", "known_error": "In our only tests with gaps over 1 eV in r²SCAN, on three oxides and TiCoSb, whose gaps reach 2.2 eV, it fell short of all 14 measured coefficients, typically by a third."}, "notes": ["BoltzTraP2 interpolated the bands from 78 k-points that symmetry leaves distinct, and misses further points near the edges by about 4 meV.", "Each mass is that of one parabolic band with as many holes and the same conductivity or Seebeck coefficient.", "The values without an axis are for grains of all orientations side by side.", "While one sign of carrier conducts, the coefficient depends on how the relaxation time changes with energy, and not on its length. The second set of values has scattering in proportion to the density of states, which in doped crystals missed measurements by more, nearly always falling short, and sometimes had the wrong sign.", "Doping only moves the Fermi level in the static crystal's bands, which is crude at 10²¹ per cm³. Phonon drag and polarons are left out, and whether the crystal can be so doped or so heated isn't calculated.", "The remaining notes are on the crystal's structure and ground state.", "The gap in r²SCAN is typically 20 to 30% too narrow, by our tests."], "caution": "Some of these results are doubtful; see the notes after them.", "values": {"net_doping_per_cm3": [1e+18, 1e+19, 1e+20, 1e+21], "seebeck_coefficient_microvolt_per_K": {"300 K": [816, 617, 420, 227], "600 K": [885, 687, 489, 291], "900 K": [920, 721, 523, 325]}, "seebeck_coefficient_with_scattering_by_density_of_states_microvolt_per_K": {"300 K": [741, 543, 346, 164], "600 K": [856, 658, 460, 267], "900 K": [909, 711, 513, 317]}, "seebeck_coefficient_by_axis_microvolt_per_K": {"a": {"300 K": [817, 619, 421, 228], "600 K": [879, 681, 483, 284], "900 K": [910, 712, 513, 314]}, "c": {"300 K": [812, 614, 416, 224], "600 K": [898, 700, 502, 306], "900 K": [939, 741, 543, 345]}}, "conductivity_over_relaxation_time_1e18_per_ohm_m_s": {"300 K": [0.0037, 0.037, 0.37, 3.4], "600 K": [0.0024, 0.024, 0.24, 2.3], "900 K": [0.0019, 0.019, 0.19, 1.9]}, "conductivity_over_relaxation_time_by_axis_1e18_per_ohm_m_s": {"a": {"300 K": [0.0039, 0.039, 0.38, 3.6], "600 K": [0.0025, 0.025, 0.25, 2.4], "900 K": [0.0019, 0.019, 0.19, 1.9]}, "c": {"300 K": [0.0033, 0.033, 0.33, 3.0], "600 K": [0.0023, 0.023, 0.22, 2.2], "900 K": [0.0019, 0.019, 0.19, 1.9]}}, "fermi_level_below_the_valence_band_top_eV": {"300 K": [-0.18, -0.12, -0.06, 0.0], "600 K": [-0.43, -0.31, -0.19, -0.07], "900 K": [-0.69, -0.51, -0.33, -0.15]}, "conductivity_mass_in_electron_masses": {"300 K": [7.6, 7.6, 7.7, 8.3], "600 K": [12, 12, 12, 12], "900 K": [15, 15, 15, 15]}, "seebeck_mass_in_electron_masses": {"300 K": [12, 12, 12, 12], "600 K": [10, 10, 10, 10], "900 K": [9.0, 9.0, 9.0, 8.9]}, "highest_power_factor_over_relaxation_time_1e10_W_per_m_K2_s": {"300 K": 18, "600 K": 20, "900 K": 20}, "doping_at_that_power_factor_per_cm3": {"300 K": 1e+21, "600 K": 1e+21, "900 K": 1e+21}, "seebeck_coefficient_at_that_power_factor_microvolt_per_K": {"300 K": 227, "600 K": 291, "900 K": 325}, "gap_of_these_bands_eV": 2.81}, "structure": {"cell": {"a": 5.77, "c": 14.835}, "sites": [["Ca", "3a", 0, 0, 0], ["Ca", "3a", 0, 0, 0.4981], ["Y", "3a", 0, 0, 0.2212], ["Bi", "3a", 0, 0, 0.7152], ["O", "9b", 0.0594, 0.3415, 0.7849], ["O", "9b", 0.0678, 0.7001, 0.2893]], "relaxed_in": "r²SCAN", "starting_structure": "a calculated one from the Alexandria database"}, "ground_state": {"method": "r²SCAN", "program": "dft", "energy_above_hull_meV_per_atom": 0, "magnetic_order": "none"}, "notes_on_the_results": {"notes": ["The holes are so heavy that they may hop rather than move in bands, which the calculation assumes.", "The bands have a gap of 2.81 eV, against a gap of 2.78 eV without spin–orbit coupling.", "Within 0.3 eV of their top, the valence bands have maxima at the zone-boundary point k = (0.5, 0, 0.5) (3 valleys), at the zone-boundary point k = (0.5, 0, 0.5) (3 valleys, 0.07 eV lower), at the zone-boundary point k = (0, 0, 1.5) (one valley, 0.13 eV lower), at the zone-boundary point k = (0, 0, 1.5) (one valley, in one spin–orbit branch, 0.18 eV lower) and further off at other points. Here k is in the reciprocal axes of the conventional cell. Valleys with a barrier of under 15 meV between them count as one. Where the coupling parts the spins, a valley that is named for a point may lie beside it.", "The highest power factor is sought among the dopings of 10¹⁷ to 10²¹ per cm³ that give the coefficient the carriers' own sign, and leave the Fermi level within 0.5 eV of the gap. At 300, 600 and 900 K it is still rising at one of those limits."]}, "run_times": {"this_property": ["r²SCAN+SOC single point with band energies, 2 runs (10 atoms, 4×4×4 k-mesh): 10 s (bands at 62 k-points) and 19 s (bands at 56 k-points) on 16 vCPUs (AMD EPYC).", "BoltzTraP2, band interpolation and Boltzmann transport (10 atoms, 24 bands, 78 irreducible k-points): 9 s on 4 vCPUs (Intel Xeon).", "BoltzTraP2, band interpolation and search for valleys (10 atoms, 24 bands, 78 irreducible k-points): 3 s on 4 vCPUs (Intel Xeon).", "Together these used 8.5 vCPU-minutes."]}}